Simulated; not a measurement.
{"series": "dissociative adsorption, as the site changes (reaction: SiH₃CH₃(g) → SiH₂CH₃* + H*; crystal: 4H-SiC; face: (0001) with bilayer steps; cover of the other sites: H)", "what_changes": "the site", "about": "These values are gathered from the members' own records, and the series may have further members that aren't given here. A pair of members is compared in the methods that have both. The methods disagree on it if two put it in opposite orders, each by more than any stated margin, and it's otherwise too close to tell if one is within that margin. Signs are counted likewise. A percentage is null where the mean size is within the margin. Agreement between methods doesn't show that they're right.", "quantities": [{"quantity": "the barrier from the lowest earlier minimum on the surface to the saddle, in eV"}, {"quantity": "the largest rise on the whole way from the reactants to the products, any desorption included, in eV"}, {"quantity": "the saddle's energy from the gas, in eV"}, {"quantity": "the adsorption energy, in eV", "methods_and_checks": ["Plane-wave PAW DFT on slabs in the DFT code, with no zero-point terms. A learned potential proposed the structures, r²SCAN+rVV10 converged them, and any other method is a single point on those. This sort of step missed our check against measurements. Against 3 measured activation energies of hydrides' and HCl's sticking on Si(001) and Ge(001), with zero-point terms added and the lowest of our mechanisms for each, r²SCAN+rVV10 was off by 0.33 eV on average (98% of their mean size), and too low in each. On the same structures the error was 0.26 eV (77%) in HSE06-D3(BJ), 0.21 eV (62%) in rev-vdW-DF2, 0.19 eV (57%) in RPBE. An apparent activation energy of sticking is only a rough measure of the saddle's energy from the gas. RPBE has no dispersion term, so can put a state that dispersion binds, as it does a large adsorbed molecule, far too high. The methods' agreement is therefore also counted without it."], "members": [{"member": "at an atom of a step's edge and a top atom bonded to it (bare C and bare Si)", "note": "Its reaction energy is for the product in which SiH₂CH₃ goes to the Si atom and H to the C atom, and its other values are for a path on which SiH₂CH₃ goes to the C atom and H to the Si atom.", "r²SCAN+rVV10": -0.67, "HSE06-D3(BJ)": -0.78, "rev-vdW-DF2": -0.6, "RPBE": -0.05, "ωB97M-V": -0.69}, {"member": "at an atom of a step's edge and the lower terrace's nearest (bare C and bare Si)", "note": "Its own record lists a doubt. Its reaction energy is for the product in which SiH₂CH₃ goes to the C atom and H to the Si atom, and its other values are for a path on which SiH₂CH₃ goes to the Si atom and H to the C atom.", "r²SCAN+rVV10": -0.71, "HSE06-D3(BJ)": -1.05, "rev-vdW-DF2": -0.82, "RPBE": 0.03}, {"member": "at two neighbouring atoms of a step's edge (bare C and bare C)", "r²SCAN+rVV10": -0.27, "HSE06-D3(BJ)": -0.39, "rev-vdW-DF2": -0.29, "RPBE": 0.16, "ωB97M-V": -0.35}], "agreement": {"margin": 0.03, "all methods but RPBE": {"on_each_member's_sign": {"agree": 3, "disagree": 0}, "on_each_pair's_order": {"agree": 3, "disagree": 0}}, "all methods": {"on_each_member's_sign": {"agree": 1, "disagree": 1, "too_close_to_tell": 1}, "on_each_pair's_order": {"agree": 2, "disagree": 1}}, "HSE06-D3(BJ) against r²SCAN+rVV10": {"on_each_member's_sign": {"agree": 3, "disagree": 0}, "on_each_pair's_order": {"agree": 3, "disagree": 0}, "mean_difference": -0.19, "mean_absolute_difference_as_percent_of_the_mean_size": 34.5, "mean_absolute_difference_in_changes_between_members_as_percent_of_their_mean_size": 52.3}, "rev-vdW-DF2 against r²SCAN+rVV10": {"on_each_member's_sign": {"agree": 3, "disagree": 0}, "on_each_pair's_order": {"agree": 3, "disagree": 0}, "mean_difference": -0.02, "mean_absolute_difference_as_percent_of_the_mean_size": 12.1, "mean_absolute_difference_in_changes_between_members_as_percent_of_their_mean_size": 40.9}, "ωB97M-V against r²SCAN+rVV10": {"on_each_member's_sign": {"agree": 2, "disagree": 0}, "on_each_pair's_order": {"agree": 1, "disagree": 0}, "mean_difference": -0.05, "mean_absolute_difference_as_percent_of_the_mean_size": 10.6, "mean_absolute_difference_in_changes_between_members_as_percent_of_their_mean_size": 15.0}, "RPBE against r²SCAN+rVV10": {"on_each_member's_sign": {"agree": 1, "disagree": 1, "too_close_to_tell": 1}, "on_each_pair's_order": {"agree": 2, "disagree": 1}, "mean_difference": 0.597, "mean_absolute_difference_as_percent_of_the_mean_size": 108.5, "mean_absolute_difference_in_changes_between_members_as_percent_of_their_mean_size": 70.5}}}, {"quantity": "the reaction energy, in eV", "methods_and_checks": ["Plane-wave PAW DFT on slabs in the DFT code, with no zero-point terms. A learned potential proposed the structures, r²SCAN+rVV10 converged them, and any other method is a single point on those. This sort of step missed our check against measurements. Against 3 measured activation energies of hydrides' and HCl's sticking on Si(001) and Ge(001), with zero-point terms added and the lowest of our mechanisms for each, r²SCAN+rVV10 was off by 0.33 eV on average (98% of their mean size), and too low in each. On the same structures the error was 0.26 eV (77%) in HSE06-D3(BJ), 0.21 eV (62%) in rev-vdW-DF2, 0.19 eV (57%) in RPBE. An apparent activation energy of sticking is only a rough measure of the saddle's energy from the gas. RPBE has no dispersion term, so can put a state that dispersion binds, as it does a large adsorbed molecule, far too high. The methods' agreement is therefore also counted without it."], "members": [{"member": "at an atom of a step's edge and a top atom bonded to it (bare C and bare Si)", "note": "Its reaction energy is for the product in which SiH₂CH₃ goes to the Si atom and H to the C atom, and its other values are for a path on which SiH₂CH₃ goes to the C atom and H to the Si atom.", "r²SCAN+rVV10": -2.91, "HSE06-D3(BJ)": -3.13, "rev-vdW-DF2": -2.78, "RPBE": -2.21, "ωB97M-V": -2.97}, {"member": "at an atom of a step's edge and the lower terrace's nearest (bare C and bare Si)", "note": "Its own record lists a doubt. Its reaction energy is for the product in which SiH₂CH₃ goes to the C atom and H to the Si atom, and its other values are for a path on which SiH₂CH₃ goes to the Si atom and H to the C atom.", "r²SCAN+rVV10": -3.26, "HSE06-D3(BJ)": -3.68, "rev-vdW-DF2": -3.23, "RPBE": -2.33}, {"member": "at two neighbouring atoms of a step's edge (bare C and bare C)", "r²SCAN+rVV10": -3.77, "HSE06-D3(BJ)": -4.21, "rev-vdW-DF2": -3.85, "RPBE": -2.93, "ωB97M-V": -4.33}], "agreement": {"margin": 0.03, "all methods but RPBE": {"on_each_member's_sign": {"agree": 3, "disagree": 0}, "on_each_pair's_order": {"agree": 3, "disagree": 0}}, "all methods": {"on_each_member's_sign": {"agree": 3, "disagree": 0}, "on_each_pair's_order": {"agree": 3, "disagree": 0}}, "HSE06-D3(BJ) against r²SCAN+rVV10": {"on_each_member's_sign": {"agree": 3, "disagree": 0}, "on_each_pair's_order": {"agree": 3, "disagree": 0}, "mean_difference": -0.36, "mean_absolute_difference_as_percent_of_the_mean_size": 10.9, "mean_absolute_difference_in_changes_between_members_as_percent_of_their_mean_size": 25.6}, "rev-vdW-DF2 against r²SCAN+rVV10": {"on_each_member's_sign": {"agree": 3, "disagree": 0}, "on_each_pair's_order": {"agree": 3, "disagree": 0}, "mean_difference": 0.0267, "mean_absolute_difference_as_percent_of_the_mean_size": 2.4, "mean_absolute_difference_in_changes_between_members_as_percent_of_their_mean_size": 24.4}, "ωB97M-V against r²SCAN+rVV10": {"on_each_member's_sign": {"agree": 2, "disagree": 0}, "on_each_pair's_order": {"agree": 1, "disagree": 0}, "mean_difference": -0.31, "mean_absolute_difference_as_percent_of_the_mean_size": 9.3, "mean_absolute_difference_in_changes_between_members_as_percent_of_their_mean_size": 58.1}, "RPBE against r²SCAN+rVV10": {"on_each_member's_sign": {"agree": 3, "disagree": 0}, "on_each_pair's_order": {"agree": 3, "disagree": 0}, "mean_difference": 0.823, "mean_absolute_difference_as_percent_of_the_mean_size": 24.8, "mean_absolute_difference_in_changes_between_members_as_percent_of_their_mean_size": 26.7}}}]}